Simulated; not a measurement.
{"formula": "LaNiRhIn", "space_group": "Pmma", "property": "Bader charges", "method": {"name": "r²SCAN, with Bader's analysis of the density", "program": "our DFT code", "known_error": "In our tests on over 100 crystals, our DFT code's and VASP's mean charges of an element differed by 0.01 e in the median, and by about 0.3 e at most, in perchlorates, where our DFT code's match a calculation with all the electrons."}, "notes": ["A Bader charge is not an oxidation state: in a salt it's usually smaller, and in an alloy it also counts how the atoms share the space.", "Our own script averages the atoms' charges, and gives any maximum of the density on a bond between two like atoms of a non-metal or metalloid to those atoms.", "Electrons between the atoms, as in an electride, count as an atom's unless the density has a maximum there."], "structure": {"cell": {"a": 5.508, "b": 4.145, "c": 7.124}, "sites": [["La", "2e", 0.25, 0, 0.2589], ["Ni", "2e", 0.25, 0, 0.8747], ["Rh", "2b", 0, 0.5, 0], ["In", "2f", 0.25, 0.5, 0.6534]], "relaxed_in": "r²SCAN", "starting_structure": "a calculated one, made by putting other elements into a structure from the Materials Project or the Crystallography Open Database and relaxing it with the learned potential PET-OMat"}, "values": {"mean_charges_e": {"La": 1.4, "Ni": -0.4, "Rh": -0.74, "In": -0.26}, "mean_basin_volumes_Å3": {"La": 22.1, "Ni": 14.0, "Rh": 18.8, "In": 26.4}}, "ground_state": {"method": "r²SCAN", "program": "our DFT code", "energy_above_hull_meV_per_atom": 32, "magnetic_order": "none"}, "run_times": {"this_property": ["Our DFT code, r²SCAN single point with Bader charges (8 atoms, 540 k-points): 48 s on 4 vCPUs (AMD EPYC)."]}}